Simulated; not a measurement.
{"formula": "C24H16FeN10Se2", "space_group": "P-1", "property": "electric field gradients and quadrupole couplings", "method": {"name": "r²SCAN+rVV10", "program": "dft", "known_error": "In our tests on 74 crystals, 83 quadrupole couplings of various elements lay typically 10% from the measured ones, and within 25% four times in five, though small ones can be far off."}, "notes": ["The gradients are for atoms at rest. Vzz is the tensor's principal value of largest size. A coupling is the size of eQVzz/h, for the isotope's tabulated quadrupole moment Q (Stone, IAEA, INDC(NDS)-0833, 2021). A site's number counts its element's sites in the structure's order.", "Our tests had no ²H, and no ¹⁴N in a molecule. Where water or a CH₃, NH₃ or NH₄ group turns, a measured coupling is an average, and can be far smaller."], "caution": "Some of these results are doubtful; see the notes after them.", "structure": {"cell": {"a": 8.001, "b": 8.492, "c": 9.146, "alpha": 81.56, "beta": 71.43, "gamma": 74.87}, "sites": [["Fe", "1a", 0, 0, 0], ["C", "2i", 0.0075, 0.8003, 0.7435], ["C", "2i", 0.2309, 0.1687, 0.7273], ["C", "2i", 0.2913, 0.4814, 0.8731], ["C", "2i", 0.3449, 0.3538, 0.9713], ["C", "2i", 0.3557, 0.8337, 0.9854], ["C", "2i", 0.3811, 0.9549, 0.8588], ["C", "2i", 0.3934, 0.1907, 0.6225], ["C", "2i", 0.3987, 0.5126, 0.2674], ["C", "2i", 0.4204, 0.5487, 0.7535], ["C", "2i", 0.4446, 0.9097, 0.363], ["C", "2i", 0.4516, 0.0302, 0.2428], ["C", "2i", 0.4691, 0.71, 0.0512], ["N", "2i", 0.0034, 0.1343, 0.1484], ["N", "2i", 0.1745, 0.7137, 0.178], ["N", "2i", 0.1827, 0.8297, 0.0661], ["N", "2i", 0.2222, 0.0541, 0.845], ["N", "2i", 0.348, 0.6408, 0.1703], ["H", "2i", 0.1033, 0.2456, 0.7179], ["H", "2i", 0.1488, 0.5319, 0.8862], ["H", "2i", 0.2469, 0.3018, 0.0632], ["H", "2i", 0.289, 0.468, 0.3522], ["H", "2i", 0.3149, 0.8956, 0.4427], ["H", "2i", 0.3286, 0.1127, 0.2288], ["H", "2i", 0.3754, 0.6498, 0.6776], ["H", "2i", 0.3892, 0.2873, 0.5316], ["Se", "2i", 0.02, 0.6969, 0.5834]], "relaxed_in": "r²SCAN+rVV10", "starting_structure": "a measured one from the Crystallography Open Database"}, "values": {"sites": {"Fe": {"Vzz_1e21_V_per_m2": -2.88, "asymmetry": 0.48}, "C1": {"Vzz_1e21_V_per_m2": -2.87, "asymmetry": 0.01}, "C2": {"Vzz_1e21_V_per_m2": 3.31, "asymmetry": 0.97}, "C3": {"Vzz_1e21_V_per_m2": 3.3, "asymmetry": 0.16}, "C4": {"Vzz_1e21_V_per_m2": 2.53, "asymmetry": 0.57}, "C5": {"Vzz_1e21_V_per_m2": -1.19, "asymmetry": 0.74}, "C6": {"Vzz_1e21_V_per_m2": -2.14, "asymmetry": 0.83}, "C7": {"Vzz_1e21_V_per_m2": 2.74, "asymmetry": 0.14}, "C8": {"Vzz_1e21_V_per_m2": -3.24, "asymmetry": 0.01}, "C9": {"Vzz_1e21_V_per_m2": 2.7, "asymmetry": 0.12}, "C10": {"Vzz_1e21_V_per_m2": 3.83, "asymmetry": 0.03}, "C11": {"Vzz_1e21_V_per_m2": 2.74, "asymmetry": 0.22}, "C12": {"Vzz_1e21_V_per_m2": -2.51, "asymmetry": 0.35}, "N1": {"Vzz_1e21_V_per_m2": -2.72, "asymmetry": 0.19, "Vzz_axis": "towards a neighbouring C", "isotope": "14N", "quadrupole_coupling_size_MHz": 1.34, "highest_NQR_line_MHz": 1.07}, "N2": {"Vzz_1e21_V_per_m2": 9.11, "asymmetry": 0.5, "Vzz_axis": "at 44° to its shortest bond (to N)", "isotope": "14N", "quadrupole_coupling_size_MHz": 4.5, "highest_NQR_line_MHz": 3.94}, "N3": {"Vzz_1e21_V_per_m2": -6.49, "asymmetry": 0.47, "Vzz_axis": "at 67° to its shortest bond (to N)", "isotope": "14N", "quadrupole_coupling_size_MHz": 3.21, "highest_NQR_line_MHz": 2.78}, "N4": {"Vzz_1e21_V_per_m2": -5.28, "asymmetry": 0.07, "Vzz_axis": "at 54° to its shortest bond (to C)", "isotope": "14N", "quadrupole_coupling_size_MHz": 2.61, "highest_NQR_line_MHz": 2.0}, "N5": {"Vzz_1e21_V_per_m2": -3.86, "asymmetry": 0.95, "Vzz_axis": "at 90° to its shortest bond (to N)", "isotope": "14N", "quadrupole_coupling_size_MHz": 1.91, "highest_NQR_line_MHz": 1.88}, "H1": {"Vzz_1e21_V_per_m2": 2.68, "asymmetry": 0.09, "isotope": "2H", "quadrupole_coupling_size_MHz": 0.185, "highest_NQR_line_MHz": 0.143}, "H2": {"Vzz_1e21_V_per_m2": 2.87, "asymmetry": 0.06, "isotope": "2H", "quadrupole_coupling_size_MHz": 0.198, "highest_NQR_line_MHz": 0.152}, "H3": {"Vzz_1e21_V_per_m2": 2.85, "asymmetry": 0.09, "isotope": "2H", "quadrupole_coupling_size_MHz": 0.197, "highest_NQR_line_MHz": 0.152}, "H4": {"Vzz_1e21_V_per_m2": 2.78, "asymmetry": 0.11, "isotope": "2H", "quadrupole_coupling_size_MHz": 0.192, "highest_NQR_line_MHz": 0.15}, "H5": {"Vzz_1e21_V_per_m2": 2.76, "asymmetry": 0.05, "isotope": "2H", "quadrupole_coupling_size_MHz": 0.191, "highest_NQR_line_MHz": 0.145}, "H6": {"Vzz_1e21_V_per_m2": 2.88, "asymmetry": 0.08, "isotope": "2H", "quadrupole_coupling_size_MHz": 0.199, "highest_NQR_line_MHz": 0.153}, "H7": {"Vzz_1e21_V_per_m2": 2.88, "asymmetry": 0.07, "isotope": "2H", "quadrupole_coupling_size_MHz": 0.199, "highest_NQR_line_MHz": 0.153}, "H8": {"Vzz_1e21_V_per_m2": 2.97, "asymmetry": 0.07, "isotope": "2H", "quadrupole_coupling_size_MHz": 0.205, "highest_NQR_line_MHz": 0.157}, "Se": {"Vzz_1e21_V_per_m2": 57.0, "asymmetry": 0.04}}}, "ground_state": {"method": "r²SCAN+rVV10", "program": "dft", "energy_above_hull_meV_per_atom": 263, "magnetic_order": "none"}, "notes_on_the_results": {"notes": ["By Löwdin's projections, N2's p orbital along the axis of Vzz holds 0.91 electrons, and the two across it 1.35 each on average; N3's p orbital along the axis of Vzz holds 1.45 electrons, and the two across it 1.15 each on average; N4's p orbital along the axis of Vzz holds 1.49 electrons, and the two across it 1.21 each on average. These counts move charge from anions to cations, so they compare only between sites with like neighbours, and to about 0.03 electron. In our tests such counts followed large changes of a gradient, but not always those of about 10%.", "Where the asymmetry is near 1, Vzz's sign and axis say little.", "The remaining notes are on the crystal's structure and ground state.", "In our tests on crystals of molecules, so narrow a gap in r²SCAN+rVV10 was typically 40 to 50% narrower than HSE06's."]}, "run_times": {"this_property": ["r²SCAN+rVV10 single point with electric field gradients (53 atoms, 80 k-points): 57 s on 16 vCPUs (Intel Xeon).", "r²SCAN+rVV10 single point (53 atoms, 80 k-points): 93 s on 16 vCPUs (Intel Xeon).", "Together these used 40 vCPU-minutes."]}}